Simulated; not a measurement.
{"formula": "LiTl2MoCl6", "space_group": "R-3m", "property": "electric field gradients and quadrupole couplings", "method": {"name": "r²SCAN+U+rVV10 (U = 2.7 eV on Mo)", "program": "dft", "known_error": "In our tests on 74 crystals, none a known magnet or with a U, 83 quadrupole couplings lay typically 10% from the measured ones, but small ones can be far off, and in four salts with nearly degenerate d orbitals Fe's Mössbauer splittings were mostly 1.6 to 3 times too large."}, "notes": ["The gradients are for atoms at rest. Vzz is the tensor's principal value of largest size. A coupling is the size of eQVzz/h, for the isotope's tabulated quadrupole moment Q (Stone, IAEA, INDC(NDS)-0833, 2021). A site's number counts its element's sites in the structure's order.", "Spin–orbit coupling is left out, which can move the gradients at and beside Tl. In our tests it moved some heavy elements' by next to nothing, and Bi's in Bi₂Se₃ by over half.", "We haven't compared a gradient at Tl1 and Tl2 with measurement, so the known error doesn't cover it.", "The gradients are those of the magnetic state, whose order, uneven filling of the orbitals or slight distortion can give a site a gradient or an asymmetry that the structure's symmetry forbids. Where it makes a site's atoms differ, the largest is given. An NQR line leaves out the hyperfine field of that order, which would split it.", "The remaining notes are on the crystal's structure and ground state.", "r²SCAN+U+rVV10 can choose the wrong magnetic order, or give one to a crystal that really has none."], "caution": "The crystal's structure or ground state is in some doubt; see the notes after the results.", "values": {"sites": {"Li": {"Vzz_1e21_V_per_m2": 0.029, "asymmetry": 0.0, "isotope": "7Li", "quadrupole_coupling_size_MHz": 0.028, "highest_NQR_line_MHz": 0.014}, "Tl1": {"Vzz_1e21_V_per_m2": 1.87, "asymmetry": 0.01}, "Tl2": {"Vzz_1e21_V_per_m2": 2.2, "asymmetry": 0.01}, "Mo1": {"Vzz_1e21_V_per_m2": -0.199, "asymmetry": 0.05, "isotope": "95Mo", "quadrupole_coupling_size_MHz": 0.106, "highest_NQR_line_MHz": 0.032}, "Mo2": {"Vzz_1e21_V_per_m2": -0.047, "asymmetry": 0.71, "isotope": "95Mo", "quadrupole_coupling_size_MHz": 0.025, "highest_NQR_line_MHz": 0.007}, "Cl1": {"Vzz_1e21_V_per_m2": 8.98, "asymmetry": 0.18, "Vzz_axis": "towards a neighbouring Mo", "isotope": "35Cl", "quadrupole_coupling_size_MHz": 17.7, "highest_NQR_line_MHz": 8.92}, "Cl2": {"Vzz_1e21_V_per_m2": 9.98, "asymmetry": 0.04, "Vzz_axis": "along its bonds to Li and Mo", "isotope": "35Cl", "quadrupole_coupling_size_MHz": 19.7, "highest_NQR_line_MHz": 9.86}}}, "structure": {"cell": {"a": 6.956, "c": 35.1}, "sites": [["Li", "6c", 0, 0, 0.0862], ["Tl", "6c", 0, 0, 0.2055], ["Tl", "6c", 0, 0, 0.3726], ["Mo", "3a", 0, 0, 0], ["Mo", "3b", 0, 0, 0.5], ["Cl", "18h", 0.165, 0.835, 0.9587], ["Cl", "18h", 0.1656, 0.8344, 0.5404]], "relaxed_in": "r²SCAN+U+rVV10 (U = 2.7 eV on Mo)", "starting_structure": "a calculated one from the Alexandria database"}, "ground_state": {"method": "r²SCAN+U+rVV10", "program": "dft", "energy_above_hull_meV_per_atom": 0, "magnetic_order": "antiferromagnetic"}, "notes_on_the_results": {"notes": ["By Löwdin's projections, Cl1's p orbital along the axis of Vzz holds 1.72 electrons, and the two across it 1.88 each on average; Cl2's p orbital along the axis of Vzz holds 1.74 electrons, and the two across it 1.88 each on average. These counts move charge from anions to cations, so they compare only between sites with like neighbours, and to about 0.03 electron. In our tests an imbalance of under 0.2 electron followed the gradient poorly.", "The remaining notes are on the crystal's structure and ground state.", "The ground state's band edges weren't searched for again with spin–orbit coupling, so its gap with that may be too wide.", "The gap in r²SCAN+U+rVV10 may be too narrow, but a U on Mo or W can also open a gap in a crystal that is really a metal."]}, "run_times": {"this_property": ["r²SCAN+U+rVV10 single point with electric field gradients (40 atoms, 54 k-points, spin-polarised): 2.2 min on 16 vCPUs (Intel Xeon).", "r²SCAN+U+rVV10 single point (40 atoms, 54 k-points, spin-polarised): 1.9 min on 16 vCPUs (Intel Xeon).", "Together these used 66 vCPU-minutes."]}}